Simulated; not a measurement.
{"formula": "Hf2N2Se", "space_group": "P6_3/mmc", "property": "point defect", "of": {"defect": "N vacancy"}, "method": {"name": "DD-RSH-CAM supercell at one k-point, with the atoms held where r²SCAN left them after a search in PBEsol, and corrected for its size", "program": "VASP 6.6.1, with our DFT code for the band gap and the permittivities, and pydefect 0.10.1 for the correction", "known_error": "Seven anion vacancies' levels were 0.2 eV from measured ones on average."}, "notes": ["Charges from +3 to +1 were calculated, in a supercell of 70 atoms whose images lie 9.6 Å apart. There, at one mean-value k-point, away from Γ, VASP relaxed five defect structures with PBEsol, and then, with r²SCAN, the best at each charge that the defect held. A relaxation stops, often at its first step in the second functional, once it is predicted to gain under 4 meV more in the first or 8 meV in the second, and that gain is counted. One that runs out of steps may have up to 50 meV left. The size correction (after Kumagai and Oba) uses a static permittivity of 18 to 28 by axis."], "caution": "Some of these results are doubtful; see the notes after them.", "structure": {"cell": {"a": 3.616, "c": 13.185}, "sites": [["Hf", "4f", "1/3", "2/3", 0.0981], ["N", "4f", "1/3", "2/3", 0.5659], ["Se", "2b", 0, 0, 0.25]], "relaxed_in": "r²SCAN", "starting_structure": "a calculated one from the Open Quantum Materials Database"}, "values": {"host_band_gap_eV": 1.55, "stable_charges": [3, 2, 1, 0], "further_charges_may_be_stable": true, "transition_levels": [{"charges": "+3/+2", "above_valence_band_eV": 0.29, "below_conduction_band_eV": 1.26}, {"charges": "+2/+1", "above_valence_band_eV": 0.44, "below_conduction_band_eV": 1.11}, {"charges": "+1/0", "above_valence_band_eV": 1.54, "below_conduction_band_eV": 0.01, "kind": "shallow donor"}]}, "ground_state": {"method": "r²SCAN", "program": "our DFT code", "energy_above_hull_meV_per_atom": 0, "magnetic_order": "none"}, "notes_on_the_results": {"notes": ["VASP then ran DD-RSH-CAM on three of the defect's structures and on the perfect cell, with the atoms held. Those are the states that were stable in r²SCAN or might become so, and the hybrid hasn't tested any other charge. The valence-band top is the perfect cell's highest level, moved by r²SCAN's step from its k-point to the true top, and the gap of 1.5 eV is DD-RSH-CAM's by our DFT code. These values leave out spin–orbit coupling, which narrows the ground state's gap by 0.04 eV. DD-RSH-CAM's share of exact exchange falls from 100% at short range to 12% at long range, which is the inverse of the crystal's electronic permittivity, and is half way between at 0.3 Å. Where a band edge is made of d levels whose shell isn't full, DD-RSH-CAM's gap can be far too wide: by 1 to 3 eV in the monoxides from MnO to NiO (Liu et al., 2020, J. Phys.: Condens. Matter 32, 015502). In our tests it is 0.7 eV too wide in TiO₂, whose shell is empty, and in LiCoO₂, whose cobalt has no moment, it is 6.5 eV where HSE06 gives 4.2.", "As the Fermi level rises through the gap, the defect's charge goes from +3 to +2, then +1, then 0. (+3/+2) lies 0.29 eV above the valence-band top and 1.26 eV below the conduction-band bottom. (+2/+1) lies 0.44 eV above the valence-band top and 1.11 eV below the conduction-band bottom. (+1/0) is shallow: no supercell had that charge, and a hydrogen-like model with a calculated band mass of 0.43 free-electron masses binds it by roughly 0.014 eV. No negative state was found to be stable in the gap.", "Counting from the valence-band top, the study from r²SCAN's energies, in HSE06's gap of 1.5 eV, has (+3/+2) at 0.19 eV; (+2/+1) at 0.40 eV; (+1/0) shallow, about 0.014 eV from the conduction-band bottom by a hydrogen-like model. That puts (+3/+2) 1.28 eV and (+2/+1) 1.07 eV below HSE06's conduction-band bottom.", "At a charge of +3, its 4 nearest Hf (at first 2.13 to 2.16 Å away) move about 0.25 Å outwards. At a charge of +2, with one unpaired electron and 61% of the atoms' spin on three Hf, its 4 nearest Hf (at first 2.13 to 2.16 Å away) move about 0.15 Å outwards. At a charge of +1, its 4 nearest Hf (at first 2.13 to 2.16 Å away) move about 0.1 Å outwards.", "No run was made at a charge of 0, so a deeper state there isn't ruled out. No run was made at a negative charge, since the search stops where PBEsol shows no level of the defect's own for more electrons, so such a state isn't ruled out. That near the valence-band top, and at so high a charge, (+3/+2) may not lie in the gap at all, given the error of the correction for the cell's size. No search was made for a distortion that traps its electron on the host's atoms, and one so light is taken to stay free.", "A shallow level's depth isn't the hybrid's own, since the model takes its mass and permittivity from the study in r²SCAN. The charge +2 is stable by only 0.08 eV, which is within this method's error, so it may not be stable at all.", "The remaining notes are on the crystal's structure and ground state.", "An estimate puts this formula's other structure higher. It rests on a stored DFT result in VASP's r²SCAN+rVV10, shifted by a fit to the scale of our DFT code's r²SCAN. Only the shift depends on a structure that a learned potential relaxed.", "At its size, the gap in r²SCAN is typically 20 to 40% too narrow, by our tests, and can be under half the real one."]}, "run_times": {"this_property": ["Our DFT code, r²SCAN DFPT permittivity and Born charges with their ground state (10 atoms, 128 k-points, further k-points of its own for the field's response): 15 s on 16 vCPUs (AMD EPYC).", "Our DFT code, RPA@r²SCAN dielectric matrix at one q-point with its ground state (10 atoms, 9 k-points, 1,340 empty bands, 150 eV screening cutoff): 33 s on 16 vCPUs (Intel Xeon).", "Our DFT code, DD-RSH-CAM single point (10 atoms, 128 k-points): 34 s on 16 vCPUs (AMD EPYC).", "Our DFT code, DD-RSH-CAM's screened stand-in single point with band energies (10 atoms, 128 k-points, bands at 1 k-point): 43 s on 16 vCPUs (AMD EPYC).", "Our DFT code, r²SCAN single point (10 atoms, 98 k-points): 5 s on 4 vCPUs (AMD EPYC).", "Our DFT code, HSE06 single point with band energies (10 atoms, 128 k-points, bands at 1 k-point): 47 s on 16 vCPUs (AMD EPYC).", "Our DFT code, r²SCAN single point with band energies (10 atoms, 192 k-points, bands at 4 k-points): 5 s on 4 vCPUs (AMD EPYC).", "Our DFT code, r²SCAN DFPT Γ-point phonons, permittivity and Born charges with their ground state (10 atoms, 128 k-points, further k-points of its own for the field's response): 25 s on 16 vCPUs (AMD EPYC).", "pydefect, finite-size charge corrections, 11 runs: 2 to 3 s each on 4 vCPUs, summing to 25 s.", "Its runs, timed or not, include those on the perfect crystal, and the semilocal search for the defect's structures."]}}